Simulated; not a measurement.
{"formula": "CaMgIn6", "space_group": "P4/mmm", "property": "relaxed structure and formation energy", "method": {"name": "r²SCAN", "program": "dft", "known_error": "On alloys and other crystals with few anions or none in our tests, it missed measured formation enthalpies by 0.05 eV per atom and volumes by 1.5% on average. Its competing phases and elements may have used any of our builds. Put on one zero, their energies agreed within 0.13 meV per atom in nine of ten, but about one magnetic run in fifty ended in another state."}, "notes": ["The hull is built from a list of measured and predicted phases of these elements, in the same method. Most of those were relaxed by a learned potential and then loosely by DFT, which in a few left the potential's cell as it was.", "The states at the Fermi level are averaged over about 0.1 eV.", "A label such as In1 counts that element's sites, in the structure's order.", "The formation energy is relative to fcc Ca, hcp Mg and tetragonal In."], "values": {"formation_energy_eV_per_atom": -0.231, "energy_above_hull_meV_per_atom": 33, "cohesive_energy_eV_per_atom": 2.5, "band_gap_eV": 0.0, "states_at_fermi_level_per_eV_per_atom": 0.45, "unenhanced_sommerfeld_coefficient_mJ_per_K2_per_mol_of_atoms": 1.06, "density_g_per_cm3": 6.23, "volume_Å3_per_atom": 25.08, "magnetic_order": "none", "dimensions_of_bonding": 3, "is_polar": false, "nearest_neighbours_Å": {"In–In": 3.22, "Mg–In": 3.22, "Ca–In": 3.32}, "neighbours": {"Ca": "12 In at 3.32 Å [cuboctahedron]", "Mg": "12 In (8 at 3.22 and 4 at 3.32 Å) [cuboctahedron]", "In1": "8 In at 3.27 Å, 2 Ca at 3.32 Å and 2 Mg at 3.32 Å [cuboctahedron]", "In2": "2 Mg at 3.22 Å, 8 In (2 at 3.22, 4 at 3.27 and 2 at 3.43 Å) and 2 Ca at 3.32 Å [cuboctahedron]"}, "lowest_mixture_of_other_formulas": [{"formula": "Mg2In5", "space_group": "P4/mbm", "share_of_atoms": 0.438, "formation_energy_eV_per_atom": -0.096, "structure_is_by_analogy": true}, {"formula": "CaIn2", "space_group": "P6_3/mmc", "share_of_atoms": 0.375, "formation_energy_eV_per_atom": -0.594, "structure_is_from": "the Materials Project"}, {"formula": "In", "share_of_atoms": 0.188}], "energy_above_that_mixture_meV_per_atom": 33}, "structure": {"cell": {"a": 6.645, "c": 4.544}, "sites": [["Ca", "1a", 0, 0, 0], ["Mg", "1c", 0.5, 0.5, 0], ["In", "2f", 0, 0.5, 0], ["In", "4k", 0.2578, 0.2578, 0.5]], "relaxed_in": "r²SCAN", "before_relaxation": {"source": "a calculated one from the Alexandria database", "space_group": "Cmmm", "cell": {"a": 9.128, "b": 9.547, "c": 4.745}, "sites": [["Ca", "2a", 0, 0, 0], ["Mg", "2b", 0.5, 0, 0], ["In", "4e", 0.25, 0.25, 0], ["In", "4h", 0.2583, 0, 0.5], ["In", "4j", 0, 0.2486, 0.5]]}}, "notes_on_the_results": {"notes": ["DFT reaches this structure both by itself and after a learned potential has taken the relaxation's first steps. No distortion of lower symmetry was looked for, except any that an order of spins or orbitals brings, so the crystal may be unstable against one.", "The crystal's relaxation began in space group Cmmm with 8 atoms in the primitive cell, and ended within 0.03 Å of the higher symmetry of space group P4/mmm.", "No other structure of this formula was found to lie lower.", "No moments survive from a start with parallel spins."]}, "run_times": {"relaxation_and_ground_state": ["The learned potential PET-MAD, first guess at the structure, which DFT may not use (8 atoms): 10 s on 4 vCPUs (AMD EPYC).", "r²SCAN single point, 4 runs (8 atoms): from 10 s (160 k-points, light settings) to 17 s (160 k-points, spin-polarised, light settings) on 4 vCPUs (AMD EPYC), summing to 51 s.", "r²SCAN relaxation, 5 runs (8 atoms): from 9 s (200 k-points, 7 steps) to 20 s (448 k-points, 8 steps) on 16 vCPUs (AMD EPYC), summing to 63 s.", "r²SCAN relaxation (8 atoms, 64 k-points, 8 steps): 16 s on 4 vCPUs (AMD EPYC).", "r²SCAN single point with band energies (8 atoms, 216 k-points, bands at 185 k-points): 8 s on 16 vCPUs (AMD EPYC).", "Together these used 24 vCPU-minutes."]}}